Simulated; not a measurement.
{"formula": "Cs3PtH5", "space_group": "P4/mbm", "property": "effective masses", "method": {"name": "r²SCAN without spin–orbit coupling or phonons, as the bare bands' conductivity masses, averaged over each edge's carriers at 300 K", "program": "The DFT code and BoltzTraP2 26.3.1", "known_error": "In our tests against HSE06 with spin–orbit coupling, r²SCAN's mean masses were 8% off for the electrons of 12 semiconductors and 13% off for the holes of nine, which were mostly too light."}, "notes": ["A carrier's mass is the harmonic mean over directions.", "The distance to the next band is the least at one k-point, among the states within 0.1 eV of the edge.", "Spin–orbit coupling on its heavy atoms can change the masses markedly.", "The remaining notes are on the crystal's structure and ground state.", "The gap in r²SCAN is typically 20 to 30% too narrow, by our tests."], "values": {"electron_mass_mₑ": 0.86, "electron_masses_by_direction_mₑ": {"in the ab plane": 0.98, "along c": 0.69}, "electron_density_of_states_mass_mₑ": 1.5, "effective_density_of_conduction_states_at_300_K_per_cm3": 4.7e+19, "conduction_bottom_at": "M", "distance_to_the_next_conduction_band_eV": 0.0, "hole_mass_mₑ": 0.8, "hole_masses_by_direction_mₑ": {"in the ab plane": 0.79, "along c": 0.81}, "hole_density_of_states_mass_mₑ": 0.76, "effective_density_of_valence_states_at_300_K_per_cm3": 1.7e+19, "valence_top_at": "Z", "distance_to_the_next_valence_band_eV": 0.8}, "structure": {"cell": {"a": 8.142, "c": 6.247}, "sites": [["Cs", "2a", 0, 0, 0], ["Cs", "4h", 0.1842, 0.6842, 0.5], ["Pt", "2d", 0, 0.5, 0], ["H", "2b", 0, 0, 0.5], ["H", "8k", 0.3974, 0.8974, 0.1844]], "relaxed_in": "r²SCAN", "starting_structure": "a calculated one from the Materials Project"}, "ground_state": {"method": "r²SCAN", "program": "dft", "energy_above_hull_meV_per_atom": 3, "magnetic_order": "none"}, "notes_on_the_results": {"notes": ["Two bands meet at the conduction bottom."]}, "run_times": {"this_property": ["r²SCAN single point with band energies, 2 runs (18 atoms, 24 k-points): 12 s (bands at 11 k-points) and 19 s (bands at 24 k-points) on 4 vCPUs (Intel Xeon).", "r²SCAN single point with band energies, 4 runs (18 atoms, 24 k-points): from 12 s (bands at 153 k-points) to 39 s (bands at 320 k-points) on 16 vCPUs, summing to 88 s.", "BoltzTraP2, band interpolation and Boltzmann transport (18 atoms, 3 bands, 301 irreducible k-points): 13 s on 4 vCPUs (AMD EPYC).", "Together these used 26 vCPU-minutes."]}}